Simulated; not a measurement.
{"formula": "LaCu4Zn2", "space_group": "I4/mmm", "property": "orbital make-up of the electronic states", "method": {"name": "r²SCAN, with Löwdin's projections of the states", "program": "our DFT code", "known_error": "In our tests on 61 crystals, our DFT code and VASP agreed within 0.05 eV on a centre and 1 point on a share nine times in ten, but another choice of orbitals often changes a share by 10 to 60% of itself, and typically moves a centre by 0.1 eV, or by 0.3 for an early metal's d and 0.7 for a metal's p."}, "notes": ["Our DFT code projects the states on free atoms' orbitals, made orthogonal by Löwdin's method, and our own script averages over energy, so counts and shares are approximate.", "A shell's centre is the mean energy of the middle 80% of its filled states, over all its element's atoms, and its marks are the means around their 10% and 90% points. Its count includes its share of the bonds, so a formally empty shell has one too.", "In our tests against measurement (in arXiv:1505.05245 and arXiv:2007.11150), r²SCAN put the d states of Zn and Cd 1.6 to 3.2 eV too high.", "Energies are from the Fermi level, and states are counted down to −12 eV, or −17 for La 5d and Zn 3d. A shell may have gaps between its marks, so its centre is a mean and needn't be a level. Weight in a distant band can pull a mark far out, and the centre too.", "Densities of states are of both spins, and are converged to about 5%, except beside narrow peaks and in dips. Those at the Fermi level are averaged over about 0.1 eV, so beside a steep edge they take in its tail.", "The d shell of La is wide enough to take in part of the neighbours' states, so its weight in the filled states and at the Fermi level can be too high.", "The f shell of La is empty in the free atom, so its count is mixed in from other states, and its weight in the filled states and at the Fermi level depends much on the projection."], "caution": "Some of these results are doubtful; see the notes after them.", "values": {"filled_shells": {"La 5d": {"electrons_per_atom": 3.0, "centre_eV": -2.7, "lower_mark_eV": -5.9, "upper_mark_eV": -0.3}, "La 4f": {"electrons_per_atom": 0.2, "centre_eV": -2.13, "lower_mark_eV": -4.3, "upper_mark_eV": -0.2}, "Cu 3d": {"electrons_per_atom": 9.7, "centre_eV": -3.19, "lower_mark_eV": -4.1, "upper_mark_eV": -2.3}, "Zn 3d": {"electrons_per_atom": 10.0, "centre_eV": -7.42, "lower_mark_eV": -7.8, "upper_mark_eV": -7.0}}, "states_at_the_fermi_level_per_eV_per_atom": 0.4, "mean_states_per_eV_per_atom_in_ranges_from_the_fermi_level": {"−1.5 to 0 eV": 0.38, "−0.3 to 0 eV": 0.37, "0 to 0.3 eV": 0.42, "0 to 1.5 eV": 0.32}, "shares_at_the_fermi_level_percent": {"La 5d": 33, "Cu 3d": 11, "La 4f": 4, "Zn 3d": 1, "the rest": 51}, "states_at_the_fermi_level_per_eV_per_atom_of_its_element": {"La 5d": 0.93, "La 4f": 0.12, "Cu 3d": 0.078, "Zn 3d": 0.008}}, "structure": {"cell": {"a": 6.484, "c": 5.101}, "sites": [["La", "2a", 0, 0, 0], ["Cu", "8h", 0.3111, 0.3111, 0], ["Zn", "4d", 0, 0.5, 0.25]], "relaxed_in": "r²SCAN", "starting_structure": "a calculated one from the Alexandria database"}, "ground_state": {"method": "r²SCAN", "program": "our DFT code", "energy_above_hull_meV_per_atom": 24, "magnetic_order": "none"}, "notes_on_the_results": {"notes": ["Within 1.5 eV of the Fermi level the density of states, per eV and atom and averaged over about 0.1 eV, is highest (0.48) at −0.65 eV. Within 1.5 eV of the Fermi level it is lowest (0.26) at +1.45 eV.", "The rest of the states lies in shells that aren't named, such as most elements' outer s, or in no orbital, as between the atoms. At the Fermi level it is so large that the named shells are a poor description. Most metals' empty p shells aren't projected on, so their neighbours' counts and shares take in part of that weight."]}, "run_times": {"this_property": ["Our DFT code, r²SCAN single point with density of states (7 atoms, 9×9×9 k-mesh, 16×16×16 k-mesh for the density of states): 16 s on 16 vCPUs (AMD EPYC)."]}}